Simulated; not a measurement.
{"formula": "CaGe2NbO7", "space_group": "C2", "property": "effective masses", "method": {"name": "r²SCAN without spin–orbit coupling or phonons, as the bare bands' conductivity masses, averaged over each edge's carriers at 300 K", "program": "The DFT code and BoltzTraP2 26.3.1"}, "notes": ["A carrier's mass is the harmonic mean over directions.", "The distance to the next band is the least at one k-point, among the states within 0.1 eV of the edge.", "A density-of-states mass is that of one band with both spins which would hold as many carriers.", "The moments are held in their order, which a real crystal may have lost at 300 K. Another order, even of nearly the same energy, can halve or double a heavy mass.", "Coordinates of k are in the reciprocal axes of the conventional cell.", "The remaining notes are on the crystal's structure and ground state.", "r²SCAN can choose the wrong magnetic order, or give one to a crystal that really has none."], "caution": "Some of these results are doubtful; see the notes after them.", "structure": {"cell": {"a": 6.924, "b": 8.741, "c": 4.84, "beta": 100.25}, "sites": [["Ca", "2a", 0, 0, 0], ["Ge", "4c", 0.2214, 0.2833, 0.4213], ["Nb", "2a", 0, 0.6082, 0], ["O", "2b", 0, 0.2068, 0.5], ["O", "4c", 0.1113, 0.7926, 0.2665], ["O", "4c", 0.1919, 0.4535, 0.2333], ["O", "4c", 0.2234, 0.6332, 0.7972]], "relaxed_in": "r²SCAN", "starting_structure": "a calculated one from the Alexandria database"}, "values": {"electron_mass_mₑ": 5.9, "electron_masses_by_direction_mₑ": {"at 20° from [101]": 3.7, "along b": 6.0, "along [10−1]": 14}, "electron_density_of_states_mass_mₑ": 7.8, "effective_density_of_conduction_states_at_300_K_per_cm3": 5.4e+20, "conduction_bottom_at": "near k = (0.33, 0.52, 0.09)", "distance_to_the_next_conduction_band_of_its_spin_eV": 0.08, "distance_to_the_conduction_bottom_of_the_other_spin_eV": 0.36, "hole_mass_mₑ": 13, "hole_masses_by_direction_mₑ": {"at 15° from [101]": 5.6, "along b": 32, "at 6° from [10−1]": 36}, "hole_density_of_states_mass_mₑ": 11, "effective_density_of_valence_states_at_300_K_per_cm3": 9.3e+20, "valence_top_at": "near k = (0.78, 0, −0.35)", "distance_to_the_next_valence_band_of_its_spin_eV": "over 3", "distance_to_the_valence_top_of_the_other_spin_eV": "over 3"}, "ground_state": {"method": "r²SCAN", "program": "dft", "energy_above_hull_meV_per_atom": 105, "magnetic_order": "ferromagnetic"}, "notes_on_the_results": {"notes": ["Holes, whose edge lies at a point near k = (0.78, 0, −0.35): 5.62 mₑ at 15° from [101], 31.8 along b and 36.0 at 6° from [10−1], with a harmonic mean of 12.7. Their density-of-states mass, that of one band with both spins which would hold as many carriers as all their valleys do, is 11.1 mₑ. At the edge's own wavevector, the next band of its spin lies 3.83 eV lower. Among the states within 0.1 eV of the edge, that vertical distance falls to about 3.55 eV. The other spin's edge lies about 3.65 eV lower.", "HSE06 puts the valence top at zone-boundary point k = (0, 1, 0.5), so the holes' masses may differ from these.", "The gap of these bands, 0.83 eV, is well under HSE06's, 2.17, so their edges may be other states than the real ones, or have other shapes.", "The remaining notes are on the crystal's structure and ground state.", "Without a U, the gap in r²SCAN of a compound with moments on an open d shell can be several times too narrow."], "on_the_method": {"known_error": "We have no test on magnets or on bands as narrow as its electrons' and holes', whose masses depend strongly on the functional, and whose real carriers often hop as small polarons."}}, "run_times": {"this_property": ["r²SCAN single point with band energies, 5 runs (11 atoms, 384 k-points, spin-polarised): from 15 s (bands at 2 k-points) to 46 s (bands at 305 k-points) on 16 vCPUs (AMD EPYC), summing to 2.9 min.", "BoltzTraP2, band interpolation and Boltzmann transport (11 atoms, 5 bands, 378 irreducible k-points): 6 s on 4 vCPUs (AMD EPYC).", "Together these used 46 vCPU-minutes."]}}